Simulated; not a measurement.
{"formula": "Cu5ZnGe", "space_group": "Cmmm", "property": "electric field gradients and quadrupole couplings", "method": {"name": "r²SCAN", "program": "dft", "known_error": "In our tests on 74 crystals, 83 quadrupole couplings of various elements lay typically 10% from the measured ones, and within 25% four times in five, though small ones can be far off."}, "notes": ["The gradients are for atoms at rest. Vzz is the tensor's principal value of largest size. A coupling is the size of eQVzz/h, for the isotope's tabulated quadrupole moment Q (Stone, IAEA, INDC(NDS)-0833, 2021). A site's number counts its element's sites in the structure's order."], "caution": "Some of these results are doubtful; see the notes after them.", "values": {"sites": {"Cu1": {"Vzz_1e21_V_per_m2": -2.27, "asymmetry": 0.46, "Vzz_axis": "along b", "isotope": "63Cu", "quadrupole_coupling_size_MHz": 12.1, "highest_NQR_line_MHz": 6.23}, "Cu2": {"Vzz_1e21_V_per_m2": 2.27, "asymmetry": 0.45, "Vzz_axis": "at 62° to its shortest bond (to Cu)", "isotope": "63Cu", "quadrupole_coupling_size_MHz": 12.1, "highest_NQR_line_MHz": 6.25}, "Zn": {"Vzz_1e21_V_per_m2": 7.34, "asymmetry": 0.55, "isotope": "67Zn", "quadrupole_coupling_size_MHz": 21.7, "highest_NQR_line_MHz": 6.17}, "Ge": {"Vzz_1e21_V_per_m2": 6.72, "asymmetry": 0.45, "isotope": "73Ge", "quadrupole_coupling_size_MHz": 31.8, "highest_NQR_line_MHz": 5.22}}}, "structure": {"cell": {"a": 4.927, "b": 7.466, "c": 5.031}, "sites": [["Cu", "2a", 0, 0, 0], ["Cu", "8m", 0.25, 0.25, 0.2546], ["Zn", "2d", 0, 0, 0.5], ["Ge", "2b", 0.5, 0, 0]], "relaxed_in": "r²SCAN", "starting_structure": "a calculated one from the Alexandria database"}, "ground_state": {"method": "r²SCAN", "program": "dft", "energy_above_hull_meV_per_atom": 98, "magnetic_order": "none"}, "notes_on_the_results": {"notes": ["By Löwdin's projections, Cu1's d orbitals hold 9.77 electrons, and dxy + dx²−y² − (dxz + dyz)/2 − dz² is −0.05, with z along the axis of Vzz; Cu2's d orbitals hold 9.78 electrons, and dxy + dx²−y² − (dxz + dyz)/2 − dz² is +0.02, with z along the axis of Vzz. These counts move charge from anions to cations, so they compare only between sites with like neighbours, and to about 0.03 electron. A positive imbalance makes Vzz more positive, but uneven p orbitals, which aren't counted, often outweigh it.", "At Zn and Ge, a coarser mesh of k-points may change the gradient by up to a quarter, or by 0.04 × 10²¹ V/m² where it is small."]}, "run_times": {"this_property": ["r²SCAN single point with electric field gradients, 2 runs (7 atoms): 16 s (1,944 k-points) and 39 s (4,224 k-points) on 16 vCPUs (Intel Xeon).", "r²SCAN single point (7 atoms, 1,024 k-points): 46 s on 4 vCPUs (Intel Xeon).", "Together these used 18 vCPU-minutes."]}}